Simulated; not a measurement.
{"formula": "Zr3CrCo8", "space_group": "R3m", "property": "magnetic moments under pressure", "method": {"name": "r²SCAN, from cells of slightly less and more volume with the shape and atoms relaxed, at 0 K", "program": "dft", "known_error": "In our tests of r²SCAN on three strongly magnetic metals, the net moment's fall with pressure was within 12% of the measured one in two of them, but three times too small in YFe₂, and in 29 crystals whose d ln m/d ln V was 1 or more, another meta-GGA found no magnetic order in half, and typically differed by a factor of two in the rest."}, "notes": ["The remaining notes are on the crystal's structure and ground state.", "r²SCAN puts the magnetic metals Cr, Fe and Co too low in energy beside many of their compounds, so one that has been made can seem unstable, most of all where that element is among its competing phases.", "r²SCAN can give a metal moments that are too large, or that the real one lacks, and can choose the wrong order."], "caution": "Some of these results are doubtful; see the notes after them.", "structure": {"cell": {"a": 4.854, "c": 23.905}, "sites": [["Zr", "3a", 0, 0, 0], ["Zr", "3a", 0, 0, 0.1291], ["Zr", "3a", 0, 0, 0.5128], ["Cr", "3a", 0, 0, 0.6325], ["Co", "3a", 0, 0, 0.3176], ["Co", "3a", 0, 0, 0.8174], ["Co", "9b", 0.1669, 0.8331, 0.4009], ["Co", "9b", 0.1666, 0.8334, 0.9012]], "relaxed_in": "r²SCAN", "starting_structure": "a calculated one from the Alexandria database"}, "values": {"log_moment_slope_with_log_volume": 1.29, "hydrostatic_bulk_modulus_GPa": 162}, "ground_state": {"method": "r²SCAN", "program": "dft", "energy_above_hull_meV_per_atom": 38, "magnetic_order": "ferromagnetic"}, "notes_on_the_results": {"notes": ["With 2% less and more volume (steps of 0.02 in ln V), and the shape and atoms relaxed, in the same magnetic order, the pressure changes by +3.41 and −3.09 GPa, which is a bulk modulus of 162 GPa. Each 1% of volume changes a by 0.31% and c by 0.38%.", "The integral of the spin density's size, which is 1.57 μB per atom, changes by −2.57% when squeezed and by +2.60% when stretched, so d ln m/d ln V is 1.29. The net moment changes by −0.251 and +0.272 μB per formula unit.", "Its elastic constants didn't settle whether the structure is mechanically stable, and these results are for it with its symmetry kept."]}, "run_times": {"this_property": ["r²SCAN relaxation in a fixed cell, 7 runs (12 atoms, 500 k-points, spin-polarised, 3 steps): 21 to 93 s each on 16 vCPUs, summing to 7.4 min."]}}